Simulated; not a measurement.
{"formula": "MgCd4Se5", "space_group": "R3m", "property": "infrared spectrum", "method": {"name": "r²SCAN+rVV10, from the harmonic vibrations at Γ and the Born charges, with the response to a field in r²SCAN", "program": "dft", "known_error": "In our tests of r²SCAN on 200 measured infrared and Raman lines of 41 crystals, half of the frequencies were within 1.6% and nine in ten within 7%, soft ones worst, but no intensity was compared with a measurement."}, "notes": ["By symmetry, the optical modes are 9A1 + 9E, seen in both Raman and infrared spectra.", "Only a few kinds of bond are examined in naming a mode's motion, so it may also stretch others.", "The lines are at their harmonic, transverse frequencies. Stability away from Γ wasn't calculated. Intensities are areas, averaged over directions and for a mole of the formula as it's written. A relative one has the largest as 100. Brackets give the direction of the field that is absorbed. Only the main shares of the kinetic energy are given.", "The remaining notes are on the crystal's structure and ground state.", "The gap in r²SCAN+rVV10 is typically 20 to 30% too narrow, by our tests."], "values": {"infrared_active_lines": 18, "strongest_line_cm-1": 170, "its_intensity_km_per_mol": 803, "total_intensity_km_per_mol": 1854, "highest_polar_longitudinal_frequency_cm-1": 318, "lines": [{"frequency_cm-1": 24, "symmetry": "E (⊥ c)", "relative_intensity": 0, "raman_active": true, "kinetic_energy": "Cd 62%, Se 38%"}, {"frequency_cm-1": 25, "symmetry": "E (⊥ c)", "relative_intensity": 0, "raman_active": true, "kinetic_energy": "Cd 56%, Se 42%"}, {"frequency_cm-1": 31, "symmetry": "E (⊥ c)", "relative_intensity": 0, "raman_active": true, "kinetic_energy": "Cd 65%, Se 35%"}, {"frequency_cm-1": 42, "symmetry": "E (⊥ c)", "relative_intensity": 0, "raman_active": true, "kinetic_energy": "Se 66%, Mg 18%, Cd 16%"}, {"frequency_cm-1": 68, "symmetry": "A1 (∥ c)", "relative_intensity": 0, "raman_active": true, "kinetic_energy": "Cd 63%, Se 37%"}, {"frequency_cm-1": 78, "symmetry": "A1 (∥ c)", "relative_intensity": 0, "raman_active": true, "kinetic_energy": "Cd 50%, Se 45%"}, {"frequency_cm-1": 118, "symmetry": "A1 (∥ c)", "relative_intensity": 0, "raman_active": true, "kinetic_energy": "Cd 78%, Se 22%"}, {"frequency_cm-1": 138, "symmetry": "A1 (∥ c)", "relative_intensity": 5, "raman_active": true, "kinetic_energy": "Se 57%, Cd 35%"}, {"frequency_cm-1": 170, "symmetry": "E (⊥ c)", "relative_intensity": 100, "raman_active": true, "kinetic_energy": "Se 60%, Cd 40%", "motion": "stretches Cd–Se"}, {"frequency_cm-1": 171, "symmetry": "E (⊥ c)", "relative_intensity": 1, "raman_active": true, "kinetic_energy": "Se 62%, Cd 38%", "motion": "stretches Cd–Se"}, {"frequency_cm-1": 174, "symmetry": "E (⊥ c)", "relative_intensity": 0, "raman_active": true, "kinetic_energy": "Se 64%, Cd 36%", "motion": "stretches Cd–Se"}, {"frequency_cm-1": 176, "symmetry": "A1 (∥ c)", "relative_intensity": 46, "raman_active": true, "kinetic_energy": "Se 66%, Cd 32%", "motion": "stretches Cd–Se"}, {"frequency_cm-1": 177, "symmetry": "E (⊥ c)", "relative_intensity": 0, "raman_active": true, "kinetic_energy": "Se 65%, Cd 35%", "motion": "stretches Cd–Se"}, {"frequency_cm-1": 190, "symmetry": "A1 (∥ c)", "relative_intensity": 1, "raman_active": true, "kinetic_energy": "Se 77%, Cd 23%", "motion": "stretches Cd–Se"}, {"frequency_cm-1": 195, "symmetry": "A1 (∥ c)", "relative_intensity": 1, "raman_active": true, "kinetic_energy": "Se 70%, Cd 29%", "motion": "stretches Cd–Se"}, {"frequency_cm-1": 203, "symmetry": "A1 (∥ c)", "relative_intensity": 0, "raman_active": true, "kinetic_energy": "Se 63%, Cd 37%", "motion": "stretches Cd–Se"}, {"frequency_cm-1": 267, "symmetry": "E (⊥ c)", "relative_intensity": 48, "raman_active": true, "kinetic_energy": "Mg 76%, Se 24%", "motion": "stretches Mg–Se"}, {"frequency_cm-1": 304, "symmetry": "A1 (∥ c)", "relative_intensity": 28, "raman_active": true, "kinetic_energy": "Mg 82%, Se 17%", "motion": "stretches Mg–Se"}]}, "structure": {"cell": {"a": 4.292, "c": 52.504}, "sites": [["Mg", "3a", 0, 0, 0], ["Cd", "3a", 0, 0, 0.1998], ["Cd", "3a", 0, 0, 0.3982], ["Cd", "3a", 0, 0, 0.6005], ["Cd", "3a", 0, 0, 0.7991], ["Se", "3a", 0, 0, 0.1495], ["Se", "3a", 0, 0, 0.3478], ["Se", "3a", 0, 0, 0.5503], ["Se", "3a", 0, 0, 0.7488], ["Se", "3a", 0, 0, 0.9512]], "relaxed_in": "r²SCAN+rVV10", "starting_structure": "a calculated one from the Alexandria database"}, "ground_state": {"method": "r²SCAN+rVV10", "program": "dft", "energy_above_hull_meV_per_atom": 7, "magnetic_order": "none"}, "notes_on_the_results": {"notes": ["The Born charges, as means over directions and each element's atoms, are 2.02 for Mg, 2.19 for Cd and −2.15 for Se."]}, "run_times": {"this_property": ["r²SCAN+rVV10 finite-difference Γ-point phonons with their ground state (10 atoms, 100 k-points): 87 s on 16 vCPUs (AMD EPYC).", "r²SCAN DFPT permittivity and Born charges with their ground state (10 atoms, 100 k-points, 675-point k-mesh for the density and further k-points of its own for the field's response): 94 s on 16 vCPUs (AMD EPYC).", "Together these used 48 vCPU-minutes."]}}